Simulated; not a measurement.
{"film": "amorphous In–Ga–Zn oxide (In:Ga:Zn = 2:1:2)", "defect": "one or two trapped holes", "series": "Trapped holes in amorphous In–Ga–Zn oxide (In:Ga:Zn = 2:1:2), from site to site", "method": "Plane-wave PAW DFT in our DFT code, at the one k-point (¼, ¼, ¼) and at the film's own fixed lattice. r²SCAN found the structures, with the middle of a smooth cutoff at 330 eV in the searches and then at 540 eV. HSE06, DD-PBE0 and HISS are single points at those structures, at 510 eV. DD-PBE0 has 1/ε∞ = 0.265 of exact exchange, by the film's calculated ε∞, and HISS is a double range-separated hybrid. An even number of electrons was relaxed without spin, and then tested for a lower magnetic state in r²SCAN, but not in the hybrids. \"HSE06, relaxed\" is no single point, but has each structure converged again in HSE06. At each charge DFT relaxed starting structures about the site. Where a first round of those gave a form of the wanted sort, with an even number of electrons, a learned potential proposed more. The lowest form of that sort was taken, which needn't be the lowest in the cell. Where hops were searched, it then settled, step by step, into any lower minimum that it reaches with its charge kept, either over less than 0.2 eV or, if that minimum is no hop away, by a way no higher than its lowest hop. The film wasn't annealed about it. No atom comes or goes, and charge 0 is the perfect film. At +2 two O are bonded, as a peroxide. The first starts lay within about 3.5 Å of the chosen O, and were followed wherever they relaxed to. At +1 one hole is trapped, within 4.2 Å of the chosen O, and may lie on other atoms. A single hole counts as trapped if two atoms have at least 0.45 of its spin in r²SCAN, by Hirshfeld's moments. r²SCAN tends to spread a hole, and to distort the film too little about it. It may find none where a hybrid would, and the hybrids' single points may bind one too weakly. That, or a missed form, would make the correlation energy U too low. So a hole was also relaxed in HSE06 directly, with the metals pushed back from one O near the defect, and the spin set there. It began from r²SCAN's lowest minimum, or from the form with no hole, and r²SCAN's starts may include its result. In \"HSE06, relaxed\", levels and comparisons between sites take the lower of the two forms, unless that hole went over 4.2 Å away. Where it's over 0.1 eV the lower, those comparisons leave out the other methods' values that involve this charge, as a film's means always do. They leave out those values in every method where HSE06's hole didn't stay at the defect, and r²SCAN's lies over 0.2 eV above one that spread or went elsewhere. A formation energy has the Fermi level at the same method's conduction edge and has Kumagai and Oba's correction for a charge's images. A level (q/q′) is the Fermi level at which those charges' lowest forms tie. Unless they say otherwise, levels are counted from the same method's conduction edge in the perfect cell, with its atoms at rest, so a positive one is in the band. The valence edge is that cell's highest filled level, and a level under it means that the holes would rather be in the band. Two charges' forms may lie at different places, and what is calculated from both then includes the energy of that move. The edges are from a 2×2×2 mesh through Γ. Electrons that spread over more than a quarter of the atoms are the band's, and give no value. Atoms' charges and spins, lengths and harmonic wavenumbers are r²SCAN's, the last with all but the defect's own atoms held. A free energy adds the ideal gases, those atoms' modes and an O₂'s spin states, less the chosen O's three modes for each O of the film that those atoms include or replace, and no other change in the film's vibrations or edges. To see whether the glass itself had relaxed, each of r²SCAN's forms was undone and relaxed, which can miss a gain. A form one hop away wasn't, and may include one. It's the end of a hop that was recorded, and others may end lower. In, Ga and Zn count as bonded to O, F or N within 2.65, 2.35 and 2.5 Å, and to Cl within 0.35 more. Two anions are bonded within 2.1 Å, or 2.3 with Cl. A metal's count of O leaves out an added O₂. Its bond to O is broken or made if it passes that length by 0.15 Å on both sides. Coordinates are in Å from the middle of the defect's anions, or from the O that has most of a lone hole, as are a form's distances to the chosen site and to other forms. The film's change leaves out any atom that is added or taken out, with its bonds.", "film's_making": "The film is modelled by 7 cubic, periodic and stoichiometric cells of 161 atoms, with no surface and no hydrogen of their own. A learned potential cooled each from a melt, at 10 K/ps from 1,900 to 700 K, at no pressure. 1 more of this film's cells was dropped for beginning to crystallise. r²SCAN relaxed the cells to zero pressure, though a cube keeps a shear stress of about 1 GPa, and aged them: it put a vacancy (neutral, and +2) or a proton at each O, or a hydride beside each metal atom, relaxed, undid that and relaxed again, and kept any form that was over 0.04 eV lower with no O–O or metal–metal bond. A wider search can still find lower ones. A sputtered or ALD film isn't made so, and its structure may differ.", "known_errors": "At 30 sites of ten such defects in three compositions, r²SCAN's search was repeated with up to twice the starts and other random shakes. Of their 55 forms, 51 kept their energy within 0.05 eV. The other four differed by 0.3 to 0.5 eV (20 to 35% of r²SCAN's mean gap), two each way, so a search can miss a lower form. In cells four times as large, relaxed again in r²SCAN at the lower cutoff and with no new search, 55 formation energies moved by 0.13 eV, and 39 levels by 0.12 (root mean squares; both about 9% of that gap). Those of charged added O, of two holes and of two trapped electrons moved by up to 0.5. One lone hole spread further there. At the same structures, 16 r²SCAN levels differed in VASP by 0.04 eV, and 47 formation energies by 0.08 (root mean squares; 3 and 6% of that gap). From each method's conduction edge, 27 two-electron levels of added O, and of N, F or Cl in an O's place, lay on average 0.60 eV higher in r²SCAN than in the RPA with G₀W₀'s edge, and 0.42 higher in HSE06 (20 and 14% of G₀W₀'s gap). DD-PBE0's and HISS's differed from the RPA's by 2 and 4% of it (root mean squares).", "lab_check": "No energy or level of this defect in an amorphous film was compared with a measurement, so those and their trends with composition are unchecked. We found no sound measured energy of a peroxide of In, Ga or Zn. In crystals, the enthalpies of making Li₂O₂, SrO₂ and BaO₂ from their metals' oxides and O₂ were compared with measured ones, at 298 K and with r²SCAN's harmonic modes. HSE06's were too high by 0.29 eV for each added O (a root mean square; 49% of their size), which misses our bar of 0.2 eV, DD-PBE0's by 49%, HISS's by 41% and r²SCAN's by 27%. HSE06's changes between metals were off by 17% of the measured changes, within our bar of 50%. In crystalline β-Ga₂O₃ a spin resonance is put down to a hole that traps itself on one O, though that is disputed. r²SCAN's search found none there, which is a miss. HSE06's direct relaxation was added after that, and so doesn't count, but traps one, with its level 0.14 eV (3% of the gap) over the valence edge. HSE06's gap of amorphous InGaZnO₄ is 21% under measured ones, and DD-PBE0's and HISS's are 8 to 9% over.", "cell": {"atoms": "In28 Ga14 Zn28 O91", "side_Å": 12.62, "film's_density_g/cm³": 6.03}, "site": "cell 3, site 149, an O that was chosen for having the largest share of its cell's highest filled level in r²SCAN", "that_O_in_the_perfect_film": {"its_metals_(and_how_many_O_each_has)": "Zn at 1.97 Å (5 O), Zn at 2.01 Å (5 O), In at 2.12 Å (6 O), In at 2.15 Å (6 O)", "Bader_charge_e": -1.29, "electron's_potential_energy_over_the_mean_at_O_eV": 0.37, "atoms_within_3.5_Å_of_it_xyz": "O 0.00 0.00 0.00; Zn 1.35 0.08 -1.43; Zn 0.92 -1.42 1.08; In -1.49 -0.96 -1.17; In -0.93 1.90 0.40; O 2.08 -1.68 -0.59; O -2.61 0.88 -0.56; O -0.41 0.03 -2.79; O -0.13 -1.04 2.66; O -2.03 -1.90 0.77; O 2.57 1.38 -0.60; Ga -1.97 -0.82 2.33; O -1.94 1.13 2.24; O -0.26 2.86 -1.43; O -0.49 -2.94 -1.22; O 0.66 2.98 1.18"}, "cell's_gap_eV": {"r²SCAN": 1.2, "HSE06": 2.32, "DD-PBE0": 3.15, "HISS": 3.23, "HSE06, relaxed": 2.36}, "calculated_static_permittivity_in_the_correction": 13.2, "charges": [{"charge": "+2", "starting_structures": "48, of which 8 shared their charge with a band, or had no bond to hold it", "it_is": "a peroxide ion", "bonds": ["O–O at 1.520 Å"], "its_anions": [{"atom": "O", "its_metals_(and_how_many_O_each_has)": "Zn at 1.95 Å (5 O), Zn at 1.98 Å (4 O), In at 2.42 Å (6 O)", "Bader_charge_e": -0.74}, {"atom": "O", "its_metals_(and_how_many_O_each_has)": "In at 2.19 Å (6 O), In at 2.21 Å (6 O), Zn at 2.50 Å (5 O)", "Bader_charge_e": -0.7}], "from_the_chosen_site_Å": 2.83, "film's_change": {"furthest_move": "O by 1.91 Å", "move_over_0.5_Å": "2 O", "bonds_broken": "1 In–O, 1 Ga–O and 1 Zn–O", "bonds_made": "1 In–O"}, "atoms_within_3.5_Å_xyz": "O 0.75 0.13 0.04; O -0.75 -0.13 -0.04; Zn 1.06 -1.11 -1.45; In -0.68 2.01 -0.47; Zn 1.58 -0.17 1.81; In -1.44 -1.19 1.77; O 0.06 -0.26 2.95; O -0.18 2.66 1.43; O 1.78 0.37 -2.57; O -0.07 -2.47 -2.16; O 2.06 -2.58 -0.45; O -1.63 1.77 -2.41; Zn -1.79 -2.71 -1.24; O 0.86 2.97 -1.59; O -2.52 0.66 2.32", "its_own_atoms'_wavenumbers_cm⁻¹": [834, 496, 414, 315, 256, 180], "formation_energy_eV": {"r²SCAN": 3.36, "HSE06": 3.65, "DD-PBE0": 4.37, "HISS": 4.49, "HSE06, relaxed": 3.68}, "of_which_the_images'_correction_in_r²SCAN_eV": 0.43}, {"charge": "+1", "starting_structures": "12, of which 12 spread the hole over many atoms", "no_form_in_r²SCAN": "r²SCAN found none here.", "the_hole_as_it_relaxed_in_HSE06_directly,_with_that_method's_lengths_and_spins": {"atoms_with_at_least_0.1_of_the_hole's_spin": [{"atom": "O", "its_metals_(and_how_many_O_each_has)": "Zn at 1.94 Å (5 O), Ga at 1.97 Å (5 O), Zn at 2.20 Å (5 O), In at 2.35 Å (6 O)", "spin": 0.28}, {"atom": "O", "its_metals_(and_how_many_O_each_has)": "Zn at 1.94 Å (5 O), Ga at 1.94 Å (5 O), Zn at 2.04 Å (5 O), In at 2.14 Å (5 O)", "spin": 0.15, "from_the_first_Å": 2.61}, {"atom": "O", "its_metals_(and_how_many_O_each_has)": "Zn at 1.91 Å (5 O), Zn at 2.04 Å (5 O), In at 2.14 Å (6 O), In at 2.18 Å (6 O)", "spin": 0.15, "from_the_first_Å": 3.84}, {"atom": "O", "its_metals_(and_how_many_O_each_has)": "Zn at 2.01 Å (5 O), Zn at 2.06 Å (5 O), In at 2.16 Å (5 O), In at 2.22 Å (6 O)", "spin": 0.14, "from_the_first_Å": 2.73}], "from_the_chosen_site_Å": 3.84, "from_the_other_charges'_forms_Å": {"+2": 2.5}, "film's_change": {"furthest_move": "Zn by 0.61 Å", "move_over_0.5_Å": "1 Zn", "bonds_broken": "1 Zn–O", "bonds_made": "1 Zn–O"}, "formation_energy_eV": {"HSE06, relaxed": 2.04}}}], "levels_from_the_conduction_edge_eV": {"(+2/0)": {"r²SCAN": -1.68, "HSE06": -1.82, "DD-PBE0": -2.19, "HISS": -2.24, "HSE06, relaxed": -1.84}, "(+2/+1)": {"HSE06, relaxed": -1.64}, "(+1/0)": {"HSE06, relaxed": -2.04}}, "those_levels_over_the_valence_edge_eV": {"(+2/0)": {"r²SCAN": -0.47, "HSE06": 0.49, "DD-PBE0": 0.97, "HISS": 0.99, "HSE06, relaxed": 0.52}, "(+2/+1)": {"HSE06, relaxed": 0.72}, "(+1/0)": {"HSE06, relaxed": 0.32}}, "correlation_energy_U,_the_second_electron's_level_less_the_first's_eV": {"HSE06, relaxed": -0.39}, "notes": ["In r²SCAN the level (+2/0) is under the valence edge, so that charge's holes would rather be in the band."], "note_on_the_runs": "A run of rough relaxations has up to four, with the time of all and the steps of the longest.", "run_times": ["rough r²SCAN relaxations of a search, in our DFT code, 26 runs (161 atoms): 199 to 1,752 s each on 4 vCPUs (AMD EPYC, Intel Xeon).", "relaxations with a learned potential, and not DFT (161 atoms): 9 s on one shared H100.", "r²SCAN relaxation and single point, in our DFT code, 3 runs (161 atoms): 187 to 369 s each on 8 vCPUs (AMD EPYC, Intel Xeon).", "single points in HSE06, DD-PBE0, HISS, with the search for lower states, in our DFT code (161 atoms): 37 s on one H100.", "HSE06 relaxation and single point, in our DFT code, 2 runs (161 atoms): 25 to 95 s each on one H100.", "r²SCAN force constants by finite differences, in our DFT code, 2 runs (161 atoms): 154 to 331 s each on 8 vCPUs (AMD EPYC).", "rough r²SCAN relaxations of a search, in our DFT code (161 atoms): 42 s on 8 vCPUs (AMD EPYC).", "single points in HSE06, DD-PBE0, HISS, with the search for lower states, in our DFT code (161 atoms): 58 s on one H200.", "HSE06 relaxation and single point, in our DFT code (161 atoms): 19 s on one H200.", "single points in r²SCAN, HSE06, DD-PBE0, HISS, with the search for lower states, in our DFT code (161 atoms): 119 s on one H200.", "single points in HSE06, with the search for lower states, in our DFT code (161 atoms): 34 s on one H200."]}